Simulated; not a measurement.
{"material": "Zn(0001) on LiTaO₃(10−10) (lithium niobate structure)", "family": "metal films on oxides and halides", "design": {"metal": "Zn(0001)", "substrate": "LiTaO3(10-10)"}, "interface": "Zn(0001) on LiTaO₃(10−10) (lithium niobate structure)", "metal_structure": "hcp", "model": "A clean film on a clean face, at 0 K. It is strained to a common cell with at least six of its atoms to a layer, and never to a smaller one or a multiple of that, even where the two lattices match, so it usually meets the face at many different sites. The work of adhesion is the work to part them, or twice the metal's surface energy if that is less. The contact angle follows from it by the Young–Dupré equation.", "method": "r²SCAN+rVV10 with PAW at 450 eV, in the DFT code. The learned potential PET-MAD searched for the face's reconstruction and the film's placing, and DFT relaxed the lowest that it found, with the ceramic's lower half held and the film's outer layers rigid. There is no dipole correction. Each material's crystal and surface energy, and an insulator's band edges, were calculated once beforehand, and aren't among this design's timed runs.", "check_against_measurements": {"summary": "The work of adhesion was compared with published wetting, mostly read at second hand (Harding 1970, Ogino 1973, Li 1992, Gladkikh 2015, and others). Nearly all is of liquid drops, whose works were divided by 0.78, the median ratio of the liquids' measured tensions to the calculated surface energies. On 46 pairs, changes were 0.73 J/m² off, against 0.84 for predicting none, but changes of substrate alone were no better than predicting none, and Fe, Co and Ni on silica came out about 1 J/m² too low. So the least change is supported only for a change of metal. A single contact angle, fitted to all pairs, does better, at 0.60. Pairs that reacted in the laboratory were left out, though some are allowed here, such as Ti on MgO. The angle was not scored, and the height and the barrier are unchecked. Three pairs that were found later, on Y₂O₃ and BaTiO₃, were missed by 0.4 to 0.6 J/m², and leave those figures nearly as they are. Only 16 of the listed crystals were compared, so the rest are unchecked, as are films of Sb, Bi and compounds.", "properties": {"work of adhesion": {"bar": "missed, with an error in a change of 0.73 J/m² where at most 0.45 was allowed, and 73% of signs right where 80% were needed", "least_change_taken_as_resolved": "0.8 J/m²"}}, "failed": {"a work of adhesion's change between two substrates": "an error in a change of 0.68 J/m², against a bar of 0.45 and 0.60 for predicting no change"}}, "warnings": ["A barrier below about 1 eV may be no barrier at all, since r²SCAN's Fermi level stops near its own conduction edge, which lies up to 0.8 eV below HSE06's.", "There is no Hubbard U, and no spin unless the metal is a magnet, so electrons that pass to the oxide's cations are poorly described."], "work_of_adhesion_J_per_m2": 0.38, "work_to_part_J_per_m2": 0.38, "work_to_part_before_sides_relax_J_per_m2": 0.47, "work_to_part_by_PET_MAD_J_per_m2": 0.28, "given_back_as_sides_relax_J_per_m2": {"film": 0.05, "ceramic": 0.04}, "contact_angle_degrees": 110, "metal_surface_energy_J_per_m2": 0.58, "ceramic_surface_energy_mean_of_both_faces_J_per_m2": 1.66, "first_layer_above_highest_ceramic_atom_angstrom": 2.52, "first_layer_to_nearest_ceramic_atom": {"Zn–O": {"least_angstrom": 2.21, "mean_angstrom": 3.39, "film_atoms": 12, "film_atoms_near_the_least": 2, "near_means_within_angstrom": 0.35}, "Zn–Li": {"least_angstrom": 3.1, "mean_angstrom": 3.74, "film_atoms": 12, "film_atoms_near_the_least": 4, "near_means_within_angstrom": 0.35}, "Zn–Ta": {"least_angstrom": 3.62, "mean_angstrom": 4.37, "film_atoms": 12, "film_atoms_near_the_least": 4, "near_means_within_angstrom": 0.35}}, "in_the_top_angstrom_of_a_cell_of_the_bare_face": "4 O and 2 Li", "area_angstrom2": 70.4, "film_principal_strains": [0.0119, -0.0228], "angle_as_laid_between_film_shortest_in_plane_bond_and_face_shortest_repeat_degrees": 0.0, "k_mesh": [5, 2, 1], "electron_barrier_with_HSE06_edges_eV": 0.86, "ceramic_HSE06_gap_on_its_mesh_eV": 5.48, "barrier_range_over_the_middle_atoms_eV": 1.14, "barrier_definition": "The bulk's HSE06 conduction edge, lined up on the electrostatic potential at the slab's middle atoms, less the slab's r²SCAN+rVV10 Fermi level. The range is the span of those atoms' line-ups. That span is between single sites of a thin, relaxed slab, and isn't the mean's error. In 173 test designs the innermost atoms alone moved the mean by at most about 0.25 eV.", "bulk_HSE06_and_r2SCAN_edges_seconds_on_16_CPUs": 25, "crystals": ["LiTaO₃ is indexed in R3c, with a = 5.116 Å, c = 13.763 Å, as DFT relaxed it. It started from the Crystallography Open Database's entry 2101846, which PET-MAD relaxed first."], "structure_relaxed_by_PET_MAD": {"cell_angstrom": [[-1.782, 4.795, 0.0], [-12.901, -4.795, 0.0], [0.0, 0.0, 30.253]], "elements": ["O", "O", "O", "O", "Li", "Li", "Ta", "Ta", "O", "O", "O", "O", "O", "O", "Li", "Li", "Ta", "Ta", "O", "O", "O", "O", "O", "O", "Li", "Li", "Ta", "Ta", "O", "O", "O", "O", "O", "O", "Li", "Li", "Ta", "Ta", "O", "O", "O", "O", "O", "O", "Li", "Li", "Ta", "Ta", "O", "O", "O", "O", "O", "O", "Li", "Li", "Ta", "Ta", "O", "O", "Zn", "Zn", "Zn", "Zn", "Zn", "Zn", "Zn", "Zn", "Zn", "Zn", "Zn", "Zn", "Zn", "Zn", "Zn", "Zn", "Zn", "Zn", "Zn", "Zn", "Zn", "Zn", "Zn", "Zn", "Zn", "Zn", "Zn", "Zn", "Zn", "Zn", "Zn", "Zn", "Zn", "Zn", "Zn", "Zn", "Zn", "Zn", "Zn", "Zn", "Zn", "Zn", "Zn", "Zn", "Zn", "Zn", "Zn", "Zn"], "positions_angstrom": [[-14.288, -0.324, 5.5], [-6.363, -1.895, 5.5], [-5.072, 1.772, 6.428], [-10.917, -2.257, 6.429], [-4.537, -1.643, 6.149], [-12.741, 0.679, 6.149], [-8.908, 1.935, 6.781], [-0.813, -0.092, 6.781], [-9.426, 0.166, 6.499], [-2.361, 0.91, 6.499], [-8.408, -1.944, 7.792], [-2.968, 3.173, 7.793], [-12.737, -3.861, 8.012], [-7.499, 1.798, 8.012], [-1.18, 2.362, 8.211], [-7.583, -0.162, 8.21], [-3.961, 1.321, 7.727], [-10.369, -1.19, 7.727], [-4.291, -0.567, 7.999], [-11.852, 0.025, 8.0], [-5.011, 1.967, 9.244], [-10.742, -2.364, 9.244], [-9.138, 0.026, 9.415], [-2.234, 1.204, 9.415], [-8.635, -3.21, 9.463], [-2.185, -0.812, 9.463], [-13.212, 0.546, 9.463], [-4.98, -1.851, 9.463], [-13.529, -1.327, 9.662], [-6.443, -0.639, 9.662], [-12.725, -3.632, 10.786], [-7.341, 1.631, 10.787], [-3.994, -0.818, 10.858], [-11.79, 0.408, 10.858], [-5.156, 0.773, 10.697], [-11.632, -1.554, 10.696], [-8.071, -0.252, 10.873], [-1.608, 2.114, 10.872], [-8.393, -2.152, 11.106], [-3.094, 3.34, 11.103], [-9.205, 0.381, 12.348], [-2.054, 0.893, 12.348], [-13.594, -1.424, 12.363], [-6.556, -0.608, 12.363], [-1.946, 4.772, 12.272], [-6.597, -2.486, 12.26], [-4.45, 3.77, 12.544], [-9.143, -3.362, 12.546], [-5.199, 1.895, 12.559], [-10.933, -2.43, 12.555], [-4.04, -0.467, 13.92], [-11.606, 0.117, 13.92], [-8.45, -2.25, 13.78], [-3.198, 3.38, 13.779], [-8.497, -0.398, 14.124], [-2.03, 1.944, 14.125], [-12.234, -1.602, 13.575], [-5.642, 0.414, 13.574], [-13.02, -2.666, 14.846], [-6.929, 0.702, 14.849], [-6.92, 0.871, 16.899], [-7.808, 3.247, 17.604], [-9.496, 1.249, 17.55], [-11.226, -0.766, 17.582], [-10.385, 3.66, 17.587], [-12.124, 1.647, 17.581], [-13.812, -0.349, 17.604], [-15.495, -2.343, 17.584], [-14.694, 2.031, 16.898], [-16.397, 0.064, 17.556], [-18.126, -1.951, 17.577], [-19.025, 0.46, 17.585], [-6.618, 2.314, 20.006], [-7.514, 4.726, 19.982], [-9.205, 2.723, 19.97], [-10.911, 0.722, 19.986], [-8.303, 0.331, 19.979], [-11.813, 3.118, 19.989], [-13.519, 1.127, 20.004], [-15.211, -0.871, 19.97], [-12.621, -1.285, 19.982], [-16.09, 1.53, 19.981], [-17.809, -0.471, 19.987], [-16.927, -2.874, 19.988], [-6.869, 0.864, 22.383], [-7.76, 3.261, 22.383], [-9.465, 1.263, 22.383], [-11.17, -0.734, 22.383], [-10.356, 3.661, 22.383], [-12.061, 1.663, 22.383], [-13.765, -0.335, 22.383], [-15.47, -2.333, 22.383], [-14.656, 2.063, 22.383], [-16.361, 0.065, 22.383], [-18.066, -1.933, 22.383], [-18.957, 0.464, 22.383], [-6.598, 2.329, 24.753], [-7.489, 4.726, 24.753], [-9.194, 2.728, 24.753], [-10.898, 0.731, 24.753], [-8.303, 0.331, 24.753], [-11.79, 3.128, 24.753], [-13.494, 1.13, 24.753], [-15.199, -0.868, 24.753], [-12.603, -1.267, 24.753], [-16.09, 1.53, 24.753], [-17.794, -0.468, 24.753], [-16.903, -2.866, 24.753]]}, "structure_relaxed_by_DFT": {"cell_angstrom": [[-1.782, 4.795, 0.0], [-12.901, -4.795, 0.0], [0.0, 0.0, 30.253]], "elements": ["O", "O", "O", "O", "Li", "Li", "Ta", "Ta", "O", "O", "O", "O", "O", "O", "Li", "Li", "Ta", "Ta", "O", "O", "O", "O", "O", "O", "Li", "Li", "Ta", "Ta", "O", "O", "O", "O", "O", "O", "Li", "Li", "Ta", "Ta", "O", "O", "O", "O", "O", "O", "Li", "Li", "Ta", "Ta", "O", "O", "O", "O", "O", "O", "Li", "Li", "Ta", "Ta", "O", "O", "Zn", "Zn", "Zn", "Zn", "Zn", "Zn", "Zn", "Zn", "Zn", "Zn", "Zn", "Zn", "Zn", "Zn", "Zn", "Zn", "Zn", "Zn", "Zn", "Zn", "Zn", "Zn", "Zn", "Zn", "Zn", "Zn", "Zn", "Zn", "Zn", "Zn", "Zn", "Zn", "Zn", "Zn", "Zn", "Zn", "Zn", "Zn", "Zn", "Zn", "Zn", "Zn", "Zn", "Zn", "Zn", "Zn", "Zn", "Zn"], "positions_angstrom": [[-14.288, -0.324, 5.5], [-6.363, -1.895, 5.5], [-5.072, 1.772, 6.428], [-10.917, -2.257, 6.429], [-4.537, -1.643, 6.149], [-12.741, 0.679, 6.149], [-8.908, 1.935, 6.781], [-0.813, -0.092, 6.781], [-9.426, 0.166, 6.499], [-2.361, 0.91, 6.499], [-8.408, -1.944, 7.792], [-2.968, 3.173, 7.793], [-12.737, -3.861, 8.012], [-7.499, 1.798, 8.012], [-1.18, 2.362, 8.211], [-7.583, -0.162, 8.21], [-3.961, 1.321, 7.727], [-10.369, -1.19, 7.727], [-4.291, -0.567, 7.999], [-11.852, 0.025, 8.0], [-5.011, 1.967, 9.244], [-10.742, -2.364, 9.244], [-9.138, 0.026, 9.415], [-2.234, 1.204, 9.415], [-8.635, -3.21, 9.463], [-2.185, -0.812, 9.463], [-13.212, 0.546, 9.463], [-4.98, -1.851, 9.463], [-13.529, -1.327, 9.662], [-6.443, -0.639, 9.662], [-12.724, -3.635, 10.777], [-7.341, 1.634, 10.777], [-3.979, -0.815, 10.82], [-11.778, 0.416, 10.821], [-5.175, 0.758, 10.707], [-11.655, -1.556, 10.707], [-8.08, -0.268, 10.889], [-1.625, 2.118, 10.889], [-8.384, -2.16, 11.075], [-3.091, 3.352, 11.075], [-9.23, 0.358, 12.318], [-2.086, 0.892, 12.318], [-13.546, -1.415, 12.306], [-6.513, -0.584, 12.306], [-1.936, 4.779, 12.362], [-6.578, -2.485, 12.363], [-4.456, 3.765, 12.548], [-9.147, -3.365, 12.548], [-5.166, 1.893, 12.531], [-10.908, -2.41, 12.531], [-4.045, -0.505, 13.889], [-11.626, 0.137, 13.889], [-8.371, -2.247, 13.723], [-3.138, 3.425, 13.724], [-8.512, -0.446, 14.32], [-2.069, 1.967, 14.319], [-12.232, -1.617, 13.564], [-5.649, 0.428, 13.564], [-13.039, -2.772, 14.712], [-7.015, 0.774, 14.712], [-6.94, 0.853, 16.918], [-7.826, 3.238, 17.32], [-9.529, 1.239, 17.267], [-11.238, -0.765, 17.267], [-10.411, 3.642, 17.337], [-12.126, 1.637, 17.261], [-13.828, -0.362, 17.318], [-15.524, -2.356, 17.334], [-14.716, 2.022, 16.919], [-16.424, 0.04, 17.269], [-18.131, -1.959, 17.26], [-19.028, 0.441, 17.269], [-6.649, 2.299, 19.628], [-7.548, 4.712, 19.625], [-9.242, 2.708, 19.643], [-10.95, 0.709, 19.626], [-8.341, 0.318, 19.632], [-11.846, 3.108, 19.633], [-13.552, 1.118, 19.628], [-15.248, -0.886, 19.64], [-12.656, -1.297, 19.626], [-16.126, 1.513, 19.633], [-17.847, -0.487, 19.625], [-16.958, -2.888, 19.634], [-6.912, 0.847, 21.95], [-7.803, 3.244, 21.95], [-9.507, 1.246, 21.95], [-11.212, -0.751, 21.95], [-10.398, 3.644, 21.95], [-12.103, 1.646, 21.95], [-13.808, -0.352, 21.95], [-15.512, -2.35, 21.95], [-14.699, 2.046, 21.95], [-16.403, 0.048, 21.95], [-18.108, -1.95, 21.95], [-18.999, 0.447, 21.95], [-6.64, 2.312, 24.321], [-7.532, 4.71, 24.321], [-9.236, 2.712, 24.321], [-10.941, 0.714, 24.321], [-8.345, 0.314, 24.321], [-11.832, 3.111, 24.321], [-13.536, 1.113, 24.321], [-15.241, -0.885, 24.321], [-12.645, -1.284, 24.321], [-16.132, 1.513, 24.321], [-17.837, -0.485, 24.321], [-16.946, -2.883, 24.321]]}, "run_times": ["search of a film's placings with PET-MAD (108 atoms): 126 s on 16 vCPUs (AMD EPYC).", "r²SCAN+rVV10 relaxation of a slab, 5 runs (48 to 108 atoms): 66 to 389 s each on 16 vCPUs (AMD EPYC, Intel Xeon).", "r²SCAN+rVV10 levels of a slab (108 atoms): 85 s on 16 vCPUs (AMD EPYC)."]}